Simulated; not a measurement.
{"formula": "C14H14F3NO3", "space_group": "P-1", "property": "refractive index and optical absorption", "method": {"name": "r²SCAN+rVV10 by independent particles, moved to HSE06's gap, without excitons, local fields, phonons or spin–orbit coupling", "program": "dft", "known_error": "In our tests on three crystals of molecules or rare-gas atoms the refractive index was 6 to 9% too high, partly because their relaxed cells are denser than the measured ones."}, "notes": ["Local fields, which are strong in a molecule or a molecular ion, would lower the index most along its bonds, and can halve the birefringence, though they hardly changed a carbonate's.", "The onsets rest on HSE06's gap, which is too narrow in such crystals, and leave out excitons, which lower a real edge and so take back much of that error, or reverse it. In our two tests, that gap lay 0.3 and 0.4 eV above the measured edge of absorption.", "Coordinates of k are in the reciprocal axes of the conventional cell.", "The remaining notes are on the crystal's structure and ground state.", "In a crystal of molecules, the gap in r²SCAN+rVV10 was typically 35 to 45% narrower than by G₀W₀ in our tests."], "structure": {"cell": {"a": 7.663, "b": 9.74, "c": 9.948, "alpha": 117.91, "beta": 88.4, "gamma": 105.01}, "sites": [["C", "2i", -0.0004, 0.2384, 0.2707], ["C", "2i", 0.0487, 0.7966, 0.877], ["C", "2i", 0.0344, 0.3143, 0.0726], ["C", "2i", 0.1486, 0.8446, 0.1666], ["C", "2i", 0.1304, 0.381, 0.3723], ["C", "2i", 0.168, 0.4563, 0.1705], ["C", "2i", 0.1662, 0.4036, 0.5233], ["C", "2i", 0.2153, 0.4893, 0.3174], ["C", "2i", 0.2863, 0.5254, 0.6433], ["C", "2i", 0.2938, 0.0742, 0.6032], ["C", "2i", 0.305, 0.5218, 0.7833], ["C", "2i", 0.3903, 0.1418, 0.7662], ["C", "2i", 0.4207, 0.6785, 0.6615], ["C", "2i", 0.4918, 0.2374, 0.1722], ["H", "2i", 0.0692, 0.8464, 0.6905], ["H", "2i", 0.1078, 0.9548, 0.2001], ["H", "2i", 0.0849, 0.3069, 0.5434], ["H", "2i", 0.1514, 0.9079, 0.9491], ["H", "2i", 0.1691, 0.8307, 0.2665], ["H", "2i", 0.2346, 0.5395, 0.1293], ["H", "2i", 0.2745, 0.8507, 0.1127], ["H", "2i", 0.2309, 0.4279, 0.8096], ["H", "2i", 0.319, 0.6002, 0.389], ["H", "2i", 0.3442, 0.2132, 0.1609], ["H", "2i", 0.355, 0.7566, 0.6437], ["H", "2i", 0.4659, 0.6668, 0.9925], ["H", "2i", 0.475, 0.8762, 0.8981], ["H", "2i", 0.4781, 0.3479, 0.4196], ["O", "2i", -0.0068, 0.2953, 0.933], ["O", "2i", 0.3735, 0.0448, 0.8161], ["O", "2i", 0.4688, 0.2906, 0.8292], ["N", "2i", 0.4271, 0.6475, 0.8833], ["F", "2i", 0.1381, 0.1186, 0.6154], ["F", "2i", 0.2464, 0.9115, 0.5232], ["F", "2i", 0.3937, 0.1294, 0.5164]], "relaxed_in": "r²SCAN+rVV10", "starting_structure": "a measured one from the Crystallography Open Database"}, "values": {"refractive_index_at_long_wavelengths": 1.82, "electronic_permittivity": 3.4, "refractive_index_at_589_nm": 1.97, "refractive_index_at_589_nm_by_polarisation": {"at 28° from a": 1.54, "at 32° from b": 1.78, "at 33° from c": 2.6}, "birefringence_at_long_wavelengths": 0.695, "birefringence_at_589_nm": 1.063, "abbe_number": 4.7, "onset_of_direct_absorption_at_1_per_μm_eV": 2.94, "onset_above_band_gap_eV": 0.1, "onset_of_direct_absorption_at_10_per_μm_eV": 2.94, "direct_absorption_at_589_nm_per_μm": 0, "efficiency_of_an_ideal_solar_cell_0.5_μm_thick_by_direct_absorption_percent": 4.4}, "ground_state": {"method": "r²SCAN+rVV10", "program": "dft", "energy_above_hull_meV_per_atom": 262, "magnetic_order": "none"}, "notes_on_the_results": {"notes": ["Every transition is moved up by 0.66 eV, which makes the least direct gap 2.94 eV, as in HSE06. The band gap in HSE06 is 2.84 eV, and without phonons nothing is absorbed between the two.", "The transition across r²SCAN+rVV10's least direct gap, at a point near k = (0.24, 0.27, −0.08), is weak: its Kane energy 2|p|²/m is 0.68 eV, as a mean over polarisations. The first transition at that point whose mean Kane energy is 1 eV or more lies 0.24 eV higher. But absorption is strong just above that gap, so the transition across the least direct gap doesn't describe the edge.", "Some polarisation reaches 1 per μm at 2.94 eV, but from 3.53 to 3.76 eV none does, and only at 4.40 eV do they all. The first polarisation lies at 40° from c and the last at 51° from a, 73° apart. In between, the strongest absorption falls back to 0.00 per μm, at 3.62 eV.", "Up to 10 eV, the mean ε₂, smoothed by 0.1 eV, has 6 peaks, of which the lowest in energy and the most prominent are 9.2 at 3.2 eV, 1.1 at 4.8 eV, 2.1 at 7.0 eV and 1.0 at 8.0 eV.", "The mean indices, the absorption, its onsets and the efficiency are from n and k averaged over the three principal polarisations, whose permittivities are the eigenvalues of the complex tensor. The electronic permittivity is the mean of those eigenvalues in the static limit, and so needn't be the mean index squared.", "Sunlight (AM1.5G) offers 2.8 mA/cm² above the band gap of 2.84 eV, of which a film 500 nm thick on a mirror, with no reflection at its front, absorbs 1.9 by direct transitions. With only the radiative loss of a perfect absorber with that gap, a film's efficiency would be 4.4%.", "At photon energies where a polarisation has a negative ε₁ and an ε₂ under 0.05, it reflects light and hardly absorbs it, so its k counts as zero in the absorption, the onsets and the efficiency. That holds for a uniform film, and for these smeared lines, which have no far tails. Lines with tails could absorb much of that light, and so could a film of very fine grains, unless all three ε₁ are negative. Counting that k would raise the efficiency from 4.4 to 5.1%.", "The remaining notes are on the crystal's structure and ground state.", "Its volume ends 9% smaller than in the measured structure from which it began. The calculation leaves out thermal and zero-point expansion."]}, "run_times": {"this_property": ["HSE06 single point with band energies (70 atoms, 18 k-points, bands at 8 k-points): 54 s on 32 vCPUs (Intel Xeon).", "r²SCAN+rVV10 single point with independent-particle optics (70 atoms, 36 k-points, 273 bands, k·p interpolation between the k-points): 1.8 min on 16 vCPUs (Intel Xeon).", "r²SCAN+rVV10 single point with independent-particle optics (70 atoms, 36 k-points, 1 k-point for the optics, 89 empty bands): 83 s on 16 vCPUs (Intel Xeon).", "Together these used 79 vCPU-minutes."]}}